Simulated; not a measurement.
{"formula": "ScNiPdAu", "space_group": "I-4m2", "property": "Mössbauer parameters", "of": {"nucleus": "197Au"}, "method": {"name": "r²SCAN", "program": "dft", "known_error": "Those of linear gold(I) were 11 to 38% too small, and those of square-planar gold(III) up to 1.9 mm/s off, most of all where the measured one is near zero."}, "notes": ["Spin–orbit coupling is left out, which can move the gradients at and beside Au. In our tests it moved some heavy elements' by next to nothing, and Bi's in Bi₂Se₃ by over half.", "The line was fitted to shifts from −1.47 to +2.45 mm/s, so one outside that range may be further off."], "structure": {"cell": {"a": 4.008, "c": 7.672}, "sites": [["Sc", "2a", 0, 0, 0], ["Ni", "2c", 0, 0.5, 0.25], ["Pd", "2d", 0, 0.5, 0.75], ["Au", "2b", 0, 0, 0.5]], "relaxed_in": "r²SCAN", "starting_structure": "a calculated one from the Alexandria database"}, "values": {"sites": {"Au": {"isomer_shift_mm_per_s": null, "quadrupole_splitting_mm_per_s": -2.7, "Vzz_1e21_V_per_m2": -25.4, "asymmetry": 0, "Vzz_axis": "along c"}}}, "ground_state": {"method": "r²SCAN", "program": "dft", "energy_above_hull_meV_per_atom": 110, "magnetic_order": "none"}, "notes_on_the_results": {"notes": ["The parameters are for atoms at rest. Velocities are for the γ ray of 77.3 keV. The splitting has the sign of eQVzz, for the ground level's tabulated quadrupole moment Q of +547 mb (Stone, IAEA, INDC(NDS)-0833, 2021).", "At Au the isomer shift comes out as +4.22 mm/s.", "By Löwdin's projections in the DFT code, Au's d orbitals hold 9.64 electrons, and dxy + dx²−y² − (dxz + dyz)/2 − dz² is −0.04, with z along the axis of Vzz. These counts move charge from anions to cations, so they compare only between sites with like neighbours, and to about 0.03 electron. A positive imbalance makes Vzz more positive, but uneven p orbitals, which aren't counted, often outweigh it.", "The isomer shift is against a source in Pt, from the density at the nucleus by a straight line that is fitted to the measured shifts of 12 sites. It misses those by nearly a fifth of their range, so the shift isn't given as a value."]}, "run_times": {"this_property": ["r²SCAN single point with electric field gradients (4 atoms, 16,000 k-points): 76 s on 4 vCPUs (Intel Xeon).", "r²SCAN single point with electric field gradients on a coarser k-mesh as a check (4 atoms, 6,400 k-points): 81 s on 4 vCPUs (Intel Xeon).", "r²SCAN single point (4 atoms, 3,456 k-points): 52 s on 4 vCPUs (Intel Xeon).", "Together these used 14 vCPU-minutes."]}}